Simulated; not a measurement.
{"formula": "Sr2GeN2", "space_group": "Cmce", "property": "Bader charges", "method": {"name": "r²SCAN, with Bader's analysis of the density", "program": "our DFT code", "known_error": "In our tests on over 100 crystals, our DFT code's and VASP's mean charges of an element differed by 0.01 e in the median, and by about 0.3 e at most, in perchlorates, where our DFT code's match a calculation with all the electrons."}, "notes": ["A Bader charge is not an oxidation state: in a salt it's usually smaller, and in an alloy it also counts how the atoms share the space.", "Our own script averages the atoms' charges, and gives any maximum of the density on a bond between two like atoms of a non-metal or metalloid to those atoms.", "Electrons between the atoms, as in an electride, count as an atom's unless the density has a maximum there.", "The remaining notes are on the crystal's structure and ground state.", "A real form can lie above another if it is made at high pressure or temperature. DFT can also misrank two forms, as r²SCAN puts rutile above anatase, and hcp Co above bcc."], "caution": "The crystal's structure or ground state is in some doubt; see the notes after the results.", "values": {"mean_charges_e": {"Sr": 1.46, "Ge": 0.61, "N": -1.76}, "mean_basin_volumes_Å3": {"Sr": 18.1, "Ge": 20.7, "N": 18.6}}, "structure": {"cell": {"a": 5.425, "b": 11.365, "c": 12.2}, "sites": [["Sr", "8f", 0, 0.0481, 0.1422], ["Sr", "8f", 0, 0.144, 0.5588], ["Ge", "8f", 0, 0.2398, 0.3203], ["N", "8f", 0, 0.0794, 0.3586], ["N", "8f", 0, 0.1604, 0.9401]], "relaxed_in": "r²SCAN", "starting_structure": "a calculated one from the Materials Project"}, "ground_state": {"method": "r²SCAN", "program": "our DFT code", "energy_above_hull_meV_per_atom": 7, "magnetic_order": "none"}, "notes_on_the_results": {"notes": ["The remaining notes are on the crystal's structure and ground state.", "The crystal lies 7 meV per atom above another structure of this formula, a measured one (COD 1005028) in space group P4_2/mbc.", "The ground state's bands, in r²SCAN, touch or overlap only slightly, and that functional can close a real gap."]}, "run_times": {"this_property": ["Our DFT code, r²SCAN single point with Bader charges (20 atoms, 240 k-points): 17 s on 16 vCPUs (AMD EPYC)."]}}